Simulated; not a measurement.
{"formula": "ZrRu2RhB", "space_group": "P4/mmm", "property": "Mössbauer parameters", "of": {"nucleus": "99Ru"}, "method": {"name": "r²SCAN", "program": "dft", "known_error": "In our tests its isomer shifts missed 11 measured ones by 0.06 mm/s on average, of a range of 1.9."}, "notes": ["The parameters are for atoms at rest. Velocities are for the γ ray of 89.4 keV. The coupling is eQVzz, for the excited level's tabulated quadrupole moment Q of +231 mb (Stone, IAEA, INDC(NDS)-0833, 2021).", "The isomer shift is against Ru metal, from the density at the nucleus by a straight line that is fitted to the measured shifts of 11 sites. Four of those are complex ions, which we calculated in salts of our own choice. We haven't compared this nucleus's calculated couplings with measured ones.", "Where the asymmetry is near 1, the signs and Vzz's axis say little."], "structure": {"cell": {"a": 4.123, "c": 4.059}, "sites": [["Zr", "1a", 0, 0, 0], ["Ru", "2e", 0, 0.5, 0.5], ["Rh", "1c", 0.5, 0.5, 0], ["B", "1d", 0.5, 0.5, 0.5]], "relaxed_in": "r²SCAN", "starting_structure": "a calculated one from the Alexandria database"}, "values": {"sites": {"Ru": {"isomer_shift_mm_per_s": -0.22, "quadrupole_coupling_mm_per_s": -0.52, "Vzz_1e21_V_per_m2": -6.73, "asymmetry": 0.86, "Vzz_axis": "at right angles to c (towards a neighbouring B)"}}}, "ground_state": {"method": "r²SCAN", "program": "dft", "energy_above_hull_meV_per_atom": 18, "magnetic_order": "none"}, "notes_on_the_results": {"notes": ["By Löwdin's projections, Ru's d orbitals hold 7.32 electrons, and dxy + dx²−y² − (dxz + dyz)/2 − dz² is +0.29, with z along the axis of Vzz. These counts move charge from anions to cations, so they compare only between sites with like neighbours, and to about 0.03 electron. A positive imbalance makes Vzz more positive, but uneven p orbitals, which aren't counted, often outweigh it."]}, "run_times": {"this_property": ["r²SCAN single point with electric field gradients, 2 runs (5 atoms): 14 s (2,662 k-points) and 27 s (5,488 k-points) on 4 vCPUs (AMD EPYC).", "r²SCAN single point (5 atoms, 1,296 k-points): 13 s on 4 vCPUs (AMD EPYC).", "Together these used 3.6 vCPU-minutes."]}}